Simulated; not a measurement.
{"what": "The least recoil energy that knocks O off a surface, as in sputtering and in the ion step of plasma atomic layer etching", "surface": "bare Ru(0001), then modified (added O: 9 in the cell, or 11.9 per nm²)", "kick": "It's given to the O atom, along the outward normal.", "series": "Other records change the material, its ending, the modifier, its coverage, the kicked atoms or the angle.", "method": "Born–Oppenheimer molecular dynamics in plane-wave PAW DFT, with r²SCAN in VASP, a cutoff of 400 eV and no dipole correction. It has a shifted 2×2 mesh, Gaussian smearing of 0.2 eV, whose free energy it follows, and the PAW files O and Ru.", "search": "The kicked atoms are given one common velocity, and the rest start still, at 0 K. Velocity Verlet moves them on VASP's forces, with no thermostat and a time step that keeps each move under about 0.1 Å. As bonds stretch, the electrons are solved again from spin-polarised starts, and a lower state is taken. A trial near the threshold then goes back to about where that state became the lower. The energy that it still gains is added to the outward motion of the kicked atoms and their ligands. A trial ends once the leading atom has turned back, or has come clear, with whatever it carries, by 2.5 Å more than the covalent radii's sum and at least 4 Å, or by 0.8 Å less once it's over the whole slab and pulled by under 0.2 eV/Å. One that does neither in 1.6 ps or 700 steps, or that nears the slab's next image, counts as not leaving. One that is clear counts as leaving if it has energy to spare. That is its kinetic energy along the normal, less the binding that remains and the numerical drift of the total energy, of which a hot molecule, or one with atoms that weren't kicked, is charged only its rise's share. The binding comes from the slab and the fragment calculated apart, each neutral and as it stands. Kicks are tried until one that takes it off and one that doesn't lie within 6%. That assumes that a stronger kick never does less, which can fail where the atom runs into others or can take them with it. Where that seemed likely, a weaker kick was tried too.", "limits": "This is one site and one direction, and counts only the first flight. What leaves is taken to be neutral, and the electrons stay in their lowest state that was found. Their total spin is free to change, which a real flight may be too quick for, and would then cost more. There are no vibrations, which would spread the threshold, and no spin–orbit coupling, which would lower it for a heavy open-shell atom. It isn't the ion energy at which sputtering begins, since an ion passes on only part of its energy, and that has to be turned outwards.", "check_against_measurements": "Three thresholds in r²SCAN were checked against electron-beam damage. A threshold's largest part is the energy to free an atom, which was checked by 24 elements' cohesive energies, without zero-point or spin–orbit terms. In r²SCAN those are a mean of 0.36 eV (6%) off, and the differences between elements 0.51 eV (25%), of which 94% have the right sign. The three thresholds meet the marks that were set beforehand, but those differences miss theirs, of 20%, so a comparison between elemental solids is rough. Its bonds to other elements weren't checked.", "slab": "Ru₆₀O₉, over 76 Å². The slab was cut from the bulk crystal, with 5 atomic layers. The lowest 2 are held at the bulk's places. The modified layer is the lowest, in r²SCAN+rVV10 in our DFT code, of those that learned potentials proposed after 13,062 trial structures. A plasma leaves a layer that is less ordered, and often thicker. Its lattice is r²SCAN+rVV10's, from our DFT code. Its free atoms were relaxed in r²SCAN in VASP, to a largest force of 0.03 eV/Å.", "threshold_in_r²SCAN": {"eV": 5.25, "between_eV": [5.111, 5.392], "found": "where the spare energy vanishes, by interpolation", "the_O_leaves_just_above_it_as": "O", "ratio_to_the_frozen_removal_energy": 1.04}, "the_kicked_atoms": {"about": "In r²SCAN, before the kick. Bonds are judged by distance, up to 1.25 times the covalent radii's sum, but none is counted between a compound's cations, and only one for an H on a non-metal. Bader's charges scatter by about 0.1 e between like atoms.", "kicked_mass_Da": 16.0, "depth_of_the_O_under_the_highest_atom_Å": 0.0, "bonds_to_the_rest_Å": {"O–Ru": [1.97, 1.99, 1.99]}, "Bader_charges_e": {"the_kicked_O": -0.74, "mean_of_the_atoms_that_hold_it": {"Ru": 0.55}}}, "frozen_removal_energy": {"about": "The energy to take the kicked atoms far away with every atom frozen, theirs and the slab's, as single points on the r²SCAN structure. The slab and the free atoms are each neutral, and each the lowest that a few starting spins led to. The other methods start from r²SCAN's electronic states, and only rVV10 has long-range dispersion. Nothing relaxes, so it's more than a desorption energy.", "eV": {"r²SCAN": 5.06, "r²SCAN+rVV10": 5.2, "PBEsol": 5.79, "RPBE": 4.6}, "the_methods": "agree that it costs energy", "spread_eV": 1.19, "spread_%_of_r²SCAN's": 23.5, "moments_in_r²SCAN_μB": {"free O": 2, "the slab that is left": 0.0}}, "trials_in_r²SCAN": [{"kick_eV": 5.111, "outcome": "O comes clear, but would fall back", "after_fs": 128, "steps_calculated": 55, "highest_rise_Å": 2.37, "kinetic_energy_along_the_normal_eV": 0.01, "binding_that_remains_eV": 0.08, "spare_eV": -0.14, "gained_by_changes_of_spin_state_eV": 0.04, "drift_of_the_total_energy_%_of_the_kick": 1.2}, {"kick_eV": 5.392, "outcome": "O leaves", "after_fs": 75, "steps_calculated": 39, "highest_rise_Å": 2.47, "kinetic_energy_along_the_normal_eV": 0.28, "binding_that_remains_eV": 0.09, "spare_eV": 0.15, "gained_by_changes_of_spin_state_eV": 0.04, "drift_of_the_total_energy_%_of_the_kick": 0.8}, {"kick_eV": 7.381, "outcome": "O leaves", "after_fs": 37, "steps_calculated": 33, "highest_rise_Å": 2.4, "kinetic_energy_along_the_normal_eV": 2.32, "binding_that_remains_eV": 0.09, "spare_eV": 2.21, "gained_by_changes_of_spin_state_eV": 0.01, "drift_of_the_total_energy_%_of_the_kick": 0.2}], "the_slowest_flight_that_left": {"about": "In r²SCAN, after the kick of 5.392 eV. The rise, the kinetic energy and the pull are along the normal, for the centre of mass of the kicked atoms with any ligands that hung on them, less any that have broken away. Their moment is that within the PAW spheres, which hold only part of it.", "columns": ["fs", "rise_Å", "kinetic_energy_eV", "the_cell's_potential_energy_eV", "pull_back_eV_per_Å", "moment_μB"], "rows": [[7.06, 0.53, 3.66, 1.73, 5.02, 0.0], [16.97, 1.05, 1.4, 3.86, 2.51, 1.11], [32.61, 1.57, 0.63, 4.52, 0.83, 1.38], [53.61, 2.06, 0.36, 4.88, 0.26, 1.5]], "hardest_pull_eV_per_Å": 5.09, "at_a_rise_of_Å": 0.62, "as_O_comes_clear": {"angle_from_the_normal_deg": 3, "kinetic_energy_of_its_sideways_motion_eV": 0.0, "kinetic_energy_of_the_slab_eV": 0.13, "largest_move_of_an_atom_of_the_slab_Å": 0.16}}, "least_energy_of_a_particle_that_could_give_the_kick": {"about": "By the kinematics of one elastic head-on collision, from the r²SCAN threshold. They hold only for one direct hit from behind the atom, as by an electron that has crossed a thin foil, and aren't thresholds for a plasma's ions.", "an_ion_eV": {"He": 8.19, "Ne": 5.32, "Ar": 6.42, "Kr": 9.74, "Xe": 13.5}, "an_electron_keV": 36.9}, "tests_of_the_method": {"The frozen removal energy in r²SCAN on a shifted 4×4 mesh": {"eV": 5.06, "difference_eV": 0.0, "difference_%": 0.0}}, "structure": {"about": "In Å, with atoms counted from 0.", "cell": [[9.343, 0.0, 0.0], [-4.671, 8.091, 0.0], [0.0, 0.0, 23.7]], "symbols": ["Ru", "Ru", "Ru", "Ru", "Ru", "Ru", "Ru", "Ru", "Ru", "Ru", "Ru", "Ru", "Ru", "Ru", "Ru", "Ru", "Ru", "Ru", "Ru", "Ru", "Ru", "Ru", "Ru", "Ru", "Ru", "Ru", "Ru", "Ru", "Ru", "Ru", "Ru", "Ru", "Ru", "Ru", "Ru", "Ru", "O", "O", "O", "Ru", "Ru", "Ru", "Ru", "Ru", "Ru", "Ru", "Ru", "Ru", "Ru", "Ru", "Ru", "O", "O", "Ru", "Ru", "Ru", "Ru", "Ru", "Ru", "Ru", "Ru", "Ru", "Ru", "Ru", "Ru", "O", "O", "O", "O"], "positions": [[-1.557, 5.394, 2.0], [3.114, 0.0, 2.0], [0.779, 1.348, 2.0], [0.779, 4.045, 2.0], [0.779, 6.742, 2.0], [3.114, 2.697, 2.0], [3.114, 5.394, 2.0], [7.786, 0.0, 2.0], [5.45, 1.348, 2.0], [5.45, 4.045, 2.0], [-3.893, 6.742, 2.0], [-1.557, 2.697, 2.0], [-0.779, 4.045, 4.126], [-0.779, 6.742, 4.126], [1.557, 0.0, 4.126], [1.557, 2.697, 4.126], [1.557, 5.394, 4.126], [3.893, 1.348, 4.126], [3.893, 4.045, 4.126], [3.893, 6.742, 4.126], [6.228, 0.0, 4.126], [6.228, 2.697, 4.126], [-3.114, 5.394, 4.126], [-0.779, 1.348, 4.126], [-1.559, 5.391, 6.28], [3.108, -0.004, 6.229], [0.778, 1.341, 6.229], [0.781, 4.05, 6.227], [-0.782, 4.046, 8.388], [-0.776, 6.748, 8.389], [1.56, 0.007, 8.435], [1.558, 2.695, 8.387], [-1.56, 5.39, 10.578], [3.079, -0.001, 10.555], [0.795, 1.318, 10.556], [0.79, 4.067, 10.542], [3.903, 1.339, 11.777], [-0.775, 6.75, 11.777], [1.542, 2.702, 11.777], [3.113, 2.695, 6.28], [7.779, -2.701, 6.229], [5.45, -1.356, 6.229], [5.453, 1.353, 6.227], [3.889, 1.349, 8.387], [3.896, 4.051, 8.388], [6.231, -2.691, 8.436], [6.23, -0.003, 8.387], [3.111, 2.693, 10.578], [7.75, -2.697, 10.555], [5.467, -1.379, 10.555], [5.462, 1.37, 10.541], [8.575, -1.359, 11.777], [3.897, 4.053, 11.777], [7.784, -0.002, 6.28], [12.45, -5.398, 6.229], [10.121, -4.053, 6.229], [10.124, -1.344, 6.227], [8.561, -1.348, 8.387], [8.567, 1.354, 8.388], [10.903, -5.388, 8.435], [10.901, -2.699, 8.387], [7.783, -0.004, 10.578], [12.422, -5.394, 10.555], [10.138, -4.076, 10.555], [10.133, -1.327, 10.541], [13.246, -4.055, 11.777], [8.568, 1.356, 11.777], [10.885, -2.692, 11.777], [6.213, 0.005, 11.777]], "held_atoms": [0, 1, 2, 3, 4, 5, 6, 7, 8, 9, 10, 11, 12, 13, 14, 15, 16, 17, 18, 19, 20, 21, 22, 23], "kicked_atoms": [36], "direction_of_the_kick": [0, 0, 1], "moves_of_over_0.2_Å_by_the_end_of_the_trial_at_5.392_eV": {"O 36": [-0.05, 0.05, 2.47]}}, "run_times": ["r²SCAN relaxation in VASP (69 atoms): 2,012 s on 32 vCPUs (AMD EPYC).", "single point in VASP (r²SCAN), 7 runs (68 to 69 atoms): 291 to 3,966 s each on 32 vCPUs (AMD EPYC, Intel Xeon).", "single points of a free atom or molecule in VASP, in several spin states (r²SCAN) (1 atoms): 37 s on 16 vCPUs (AMD EPYC).", "a leg of a r²SCAN trajectory in VASP, 9 runs (69 atoms): 1,883 to 6,411 s each on 32 vCPUs (AMD EPYC, Intel Xeon).", "single points in VASP (r²SCAN, r²SCAN+rVV10, PBEsol, RPBE), 2 runs (68 to 69 atoms): 303 to 499 s each on 32 vCPUs (AMD EPYC).", "single points of a free atom or molecule in VASP, in several spin states (r²SCAN, r²SCAN+rVV10, PBEsol, RPBE) (1 atoms): 45 s on 16 vCPUs (AMD EPYC).", "r²SCAN single point in VASP, with Bader's charges by critic2 (69 atoms): 343 s on 32 vCPUs (Intel Xeon)."]}